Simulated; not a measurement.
{"title": "Cl* + H* → HCl(g), at neighbouring atoms of two dimers in one row (Ge–Cl and Ge–H) on otherwise H-covered Ge₀.₈₇₅Sn₀.₁₂₅(001)-2×1, strained to the lattice of Ge (−1.9%)", "sort": "recombinative desorption", "process": "epitaxy on Ge₀.₈₇₅Sn₀.₁₂₅ from the vapour, or its doping, pretreatment or contamination", "equation": "Cl* + H* → HCl(g)", "surface": "H-covered Ge₀.₈₇₅Sn₀.₁₂₅(001)-2×1, strained to the lattice of Ge (−1.9%): rows of dimers, eight to a cell. Each dangling bond bears H, except at the reacting site. The site is neighbouring atoms of two dimers in one row (Ge and Ge), of which the first bears Cl and the second H. In the equation, * marks a group on the surface.", "series": [{"series": "recombinative desorption, as the crystal changes (reaction: Cl* + H* → HCl(g); face: (001)-2×1; cover of the other sites: H; strain: that of growth on Ge; at neighbouring atoms of two dimers in one row (Ge–Cl and Ge–H))", "what_changes": "the crystal", "here": "Ge₀.₈₇₅Sn₀.₁₂₅"}, {"series": "recombinative desorption, as the reaction changes (crystal: Ge₀.₈₇₅Sn₀.₁₂₅; face: (001)-2×1; cover of the other sites: H; site: neighbouring atoms of two dimers in one row; strain: that of growth on Ge)", "what_changes": "the reaction", "here": "Cl* + H* → HCl(g), at neighbouring atoms of two dimers in one row (Ge–Cl and Ge–H)"}, {"series": "recombinative desorption, as the site changes (reaction: Cl* + H* → HCl(g); crystal: Ge₀.₈₇₅Sn₀.₁₂₅; face: (001)-2×1; cover of the other sites: H; strain: that of growth on Ge)", "what_changes": "the site", "here": "at neighbouring atoms of two dimers in one row (Ge–Cl and Ge–H)"}, {"series": "recombinative desorption, as the cover of the other sites changes (reaction: Cl* + H* → HCl(g); crystal: Ge₀.₈₇₅Sn₀.₁₂₅; face: (001)-2×1; strain: that of growth on Ge; at neighbouring atoms of two dimers in one row (Ge–Cl and Ge–H))", "what_changes": "the cover of the other sites", "here": "H"}], "method": {"slab": "The slab has 7 atomic layers, and was built, before its strain, at the weighted mean of the r²SCAN+rVV10 lattice constants of Ge and Sn. Its atoms are in one fixed random arrangement, apart from the site's, and other arrangements would give other values. Its lowest two layers are held, as is the underside's ending of H. The top's reconstruction and cover were chosen, and weren't tested against others. For this record DFT relaxed all but the 64 held atoms of the slab's 160 (Sn₁₄Ge₉₈H₄₇Cl), in a periodic cell of 16.00 by 16.00 Å at 90° (2.56 nm²) that is 25 Å high.", "dft": "Plane-wave PAW DFT in our DFT code, with a cutoff of 510 eV (around which the plane waves fade out), the single k-point (0.25, 0.25), Gaussian smearing of 0.02 eV and a dipole correction. Each gas is one molecule in a box, at the same cutoff. Structures were converged on r²SCAN+rVV10's own forces, to 0.03 eV/Å unless a doubt says otherwise, by our optimiser, in which a learned potential only chooses the next point. Each energy is then a single point with a search for lower electronic states, magnetic ones included. The values in HSE06-D3(BJ), rev-vdW-DF2 and RPBE are such single points on r²SCAN+rVV10's structures, and not those methods' own minima or saddles. RPBE has no dispersion term, so can put a state that dispersion binds, as it does a large adsorbed molecule, far too high.", "search": "Paths were searched with the potential PET-MAD (PET-MAD-S 1.6, learned from r²SCAN without spin), with D3(BJ) added. From 1 choice of reacting atoms it relaxed 95 poses with the bonds half made, tried to climb from 1 of them to saddles, and drove the bonds from 10 other starts, and found 11 paths, repeats included. One of the lowest paths was then tried in DFT. Each saddle has a negative curvature in DFT, and was followed down on both sides. A lower path, or another reaction altogether, may exist.", "zero_point_terms": "They are harmonic, from the vibrations of 11 atoms at and around the reacting bonds, with all the others held. Each is for r²SCAN+rVV10's own states, and needn't suit a method whose value is between others."}, "known_errors": ["This sort of step missed our check against measurements. Against 6 measured barriers to the desorption of H₂ from Si, Ge and diamond, and of HCl and HBr from Ge, with zero-point terms added and the lowest of our mechanisms for each, r²SCAN+rVV10 was off by 0.33 eV on average (15% of their mean size), and too high in 4. On the same structures the error was 0.34 eV (15%) in HSE06-D3(BJ), 0.43 eV (19%) in rev-vdW-DF2, 0.49 eV (21%) in RPBE. Of 8 differences over 0.3 eV between those cases, r²SCAN+rVV10 had the right sign in 8, and was off by 0.63 eV (39%) on average. Most of the references rest on desorption peaks with an assumed prefactor, and are uncertain by about 15%. The largest misses, on diamond, are each for one mechanism. ", "In 94 random steps of this kind, a second search with two to four times the tries found a path more than 0.1 eV lower, or one with no barrier, in 6, where barriers averaged 1.0 eV. Six slower ones hadn't ended, and neither search can find a mechanism that wasn't among its routes.", "On our structures, mostly of non-metals, VASP's single points repeated 133 of r²SCAN+rVV10's barriers to 0.008 eV on average (1% of their mean size), and 159 reaction energies to 0.012 eV (1%). A finer k-mesh moved such values by under 0.01 eV on average (under 1%), and by 0.17 eV at most.", "Energies are electronic ones, extrapolated to no smearing, with no zero-point, thermal or entropy terms and no spin–orbit coupling. They hold for this slab and coverage, and the slab's size wasn't varied for this case."], "doubts": ["Some of these results are doubtful; see the notes after them."], "reacting_bonds": {"site_and_mechanism": "the two groups join and leave", "bonds_to_form": ["Cl160–H159"], "bonds_to_break": ["Ge15–H159"], "bonds_free_to_break_or_stay": ["Ge11–Cl160"]}, "outcome": "One saddle was found on the path. The path's largest rise is from the surface before the step to the products apart.", "values": [{"quantity": "barrier", "definition": "The energy of the saddle less that of the surface before the step.", "eV": {"r²SCAN+rVV10": 2.06, "HSE06-D3(BJ)": 2.0, "rev-vdW-DF2": 1.65, "RPBE": 1.57}, "agreement": "The slab's 3 methods with dispersion span 0.41 eV, or 20% of r²SCAN+rVV10's value.", "zero_point_term_to_add_eV": {"r²SCAN+rVV10": -0.04}}, {"quantity": "reverse barrier", "definition": "The energy of the saddle less that of the path's end.", "eV": {"r²SCAN+rVV10": 0.04, "HSE06-D3(BJ)": 0.03, "rev-vdW-DF2": 0.02, "RPBE": -0.14}, "agreement": "The slab's 3 methods with dispersion span 0.02 eV. RPBE, without dispersion, has the opposite sign to r²SCAN+rVV10.", "zero_point_term_to_add_eV": {"r²SCAN+rVV10": 0.0}}, {"quantity": "largest rise", "definition": "Each method's own largest rise from one state to a later one, between the reactants and the products, among the states that it calculated. In r²SCAN+rVV10 it's from the surface before the step to the products apart.", "eV": {"r²SCAN+rVV10": 2.16, "HSE06-D3(BJ)": 2.16, "rev-vdW-DF2": 1.72, "RPBE": 1.72}, "agreement": "The slab's 3 methods with dispersion span 0.44 eV, or 20% of r²SCAN+rVV10's value.", "zero_point_term_to_add_eV": {"r²SCAN+rVV10": -0.06}}, {"quantity": "reaction energy", "definition": "The energy of the products apart less that of the surface before the step. It's negative where the step releases energy. The surface after is the lowest of 3 relaxed forms.", "eV": {"r²SCAN+rVV10": 2.16, "HSE06-D3(BJ)": 2.16, "rev-vdW-DF2": 1.72, "RPBE": 1.42}, "agreement": "The slab's 3 methods with dispersion agree on the sign, and span 0.44 eV, or 20% of r²SCAN+rVV10's value. RPBE, without dispersion, has the same sign as r²SCAN+rVV10.", "zero_point_term_to_add_eV": {"r²SCAN+rVV10": -0.06}}, {"quantity": "reaction energy before anything leaves", "definition": "The energy of the path's end less that of the surface before the step.", "eV": {"r²SCAN+rVV10": 2.02, "HSE06-D3(BJ)": 1.97, "rev-vdW-DF2": 1.63, "RPBE": 1.72}, "agreement": "The slab's 3 methods with dispersion agree on the sign, and span 0.39 eV, or 19% of r²SCAN+rVV10's value. RPBE, without dispersion, has the same sign as r²SCAN+rVV10.", "zero_point_term_to_add_eV": {"r²SCAN+rVV10": -0.04}}, {"quantity": "desorption energy of what leaves", "definition": "The energy of the products apart less that of the path's end. It includes the surface's relaxation afterwards, and no barrier to it was searched for.", "eV": {"r²SCAN+rVV10": 0.15, "HSE06-D3(BJ)": 0.19, "rev-vdW-DF2": 0.09, "RPBE": -0.3}, "agreement": "The slab's 3 methods with dispersion agree on the sign, and span 0.10 eV, or 67% of r²SCAN+rVV10's value. RPBE, without dispersion, has the opposite sign to r²SCAN+rVV10.", "zero_point_term_to_add_eV": {"r²SCAN+rVV10": -0.03}}], "rate_constants": {"about": "log₁₀ of rates in s⁻¹ over one saddle at one site, by harmonic transition-state theory. Each takes its method's energies, and r²SCAN+rVV10's quantum vibrations of the atoms that the zero-point terms cover, with those under 50 cm⁻¹ raised to that. The spread is that of the methods with dispersion. It isn't the whole error, since tunnelling, other paths, anharmonic motion and the other atoms' entropy are left out. None is given where a barrier is too low for the theory, or from a molecule that the method binds by under 3kT. They haven't been checked against measurements, and aren't rates of growth or etching.", "tables": [{"of": "From the surface before the step over the saddle. The products lie above this saddle, so the whole step can be far slower.", "rates": [{"celsius": 300, "log10_per_second": {"r²SCAN+rVV10": -4.4, "HSE06-D3(BJ)": -3.9, "rev-vdW-DF2": -0.8, "RPBE": -0.2}, "spread_in_decades": 3.6}, {"celsius": 400, "log10_per_second": {"r²SCAN+rVV10": -1.8, "HSE06-D3(BJ)": -1.3, "rev-vdW-DF2": 1.3, "RPBE": 1.9}, "spread_in_decades": 3.1}, {"celsius": 500, "log10_per_second": {"r²SCAN+rVV10": 0.2, "HSE06-D3(BJ)": 0.6, "rev-vdW-DF2": 2.9, "RPBE": 3.4}, "spread_in_decades": 2.7}]}]}, "states": {"about": "All of these are r²SCAN+rVV10's, unless a key names another method. An atom's number is its place in the cell, and a bonded neighbour is any atom within about 1.3 times the sum of the covalent radii, which at a saddle can be a mere contact. Energies count from the surface before the step, with any arriving gas far away. An imaginary wavenumber is from DFT's curvature along a direction that the optimiser's model gave, so its size is a lower limit. Stiff vibrations are the harmonic ones above 1300 cm⁻¹, of the atoms around the reacting bonds alone. Bader's charges are left out where their basins were doubtful, and on a slab with covalent bonds between like atoms, where their signs can mislead. Löwdin's are on another scale, and are too positive by the electrons that their orbitals miss, as their mean shows. A slab's gap and edges are those of the whole thin slab at its k-points, surface states and underside included, so they aren't the material's own. Those points omit Γ, so they can overstate even the slab's gap, and serve only to compare states. Where a molecule has no bound empty level, its LUMO is a state of its box. The dipole is the whole cell's, and is positive where its positive end is on top.", "in_order": [{"state": "the surface before the step", "is": "a minimum", "energy_eV": 0.0, "lengths_Å": {"Cl160–H159": 3.65, "Ge15–H159": 1.53, "Ge11–Cl160": 2.19}, "stiff_vibrations_per_cm": [1859, 2059, 2076], "bonded_neighbours_Å": {"Ge11": "Cl160 2.19, Ge27 2.42, Sn23 2.61, Sn12 2.67", "Ge15": "H159 1.53, Ge27 2.41, Ge31 2.41, Ge16 2.48", "H159": "Ge15 1.53", "Cl160": "Ge11 2.19"}, "loewdin_charges_e": {"Ge11": 0.19, "Ge15": 0.1, "H159": -0.01, "Cl160": -0.27, "mean of all atoms": 0.03}, "gap_eV": {"r²SCAN+rVV10": 1.61, "HSE06-D3(BJ)": 1.99}, "band_edges_from_the_vacuum_eV": {"r²SCAN+rVV10": {"highest_filled": -5.1, "lowest_empty": -3.48}, "HSE06-D3(BJ)": {"highest_filled": -5.27, "lowest_empty": -3.27}}, "dipole_e_Å": 0.06}, {"state": "the path's start", "is": "a minimum", "energy_eV": 0.0, "lengths_Å": {"Cl160–H159": 3.63, "Ge15–H159": 1.53, "Ge11–Cl160": 2.19}}, {"state": "the saddle", "is": "a saddle", "energy_eV": 2.06, "lengths_Å": {"Cl160–H159": 1.33, "Ge15–H159": 2.23, "Ge11–Cl160": 5.66}, "angles_deg": {"Ge15–H159–Cl160": 173, "Ge11–Cl160–H159": 44}, "imaginary_wavenumber_per_cm": 18, "stiff_vibrations_per_cm": [1855, 2035, 2185], "bonded_neighbours_Å": {"Ge11": "Ge27 2.38, Sn23 2.56, Sn12 2.67", "Ge15": "Ge31 2.47, Ge27 2.48, Ge16 2.54", "H159": "Cl160 1.33", "Cl160": "H159 1.33"}, "loewdin_charges_e": {"Ge11": 0.06, "Ge15": -0.12, "H159": 0.21, "Cl160": -0.26, "mean of all atoms": 0.03}, "gap_eV": {"r²SCAN+rVV10": 0.82, "HSE06-D3(BJ)": 1.18}, "dipole_e_Å": -0.11}, {"state": "the path's end", "is": "a minimum", "energy_eV": 2.02, "lengths_Å": {"Cl160–H159": 1.33, "Ge15–H159": 2.27, "Ge11–Cl160": 6.6}, "stiff_vibrations_per_cm": [1854, 2033, 2203], "bonded_neighbours_Å": {"Ge11": "Ge27 2.38, Sn23 2.56, Sn12 2.67", "Ge15": "Ge31 2.48, Ge27 2.48, Ge16 2.54", "H159": "Cl160 1.33", "Cl160": "H159 1.33"}, "loewdin_charges_e": {"Ge11": 0.06, "Ge15": -0.14, "H159": 0.21, "Cl160": -0.24, "mean of all atoms": 0.03}, "gap_eV": {"r²SCAN+rVV10": 0.8, "HSE06-D3(BJ)": 1.16}, "dipole_e_Å": 0.06}, {"state": "the surface after the step", "is": "a minimum", "stiff_vibrations_per_cm": [1819, 2056], "bonded_neighbours_Å": {"Ge11": "Ge27 2.47, Sn23 2.68, Sn12 2.75", "Ge15": "Ge27 2.39, Ge31 2.39, Ge16 2.48"}, "loewdin_charges_e": {"Ge11": -0.18, "Ge15": 0.2, "mean of all atoms": 0.03}, "gap_eV": {"r²SCAN+rVV10": 0.79, "HSE06-D3(BJ)": 1.15}, "band_edges_from_the_vacuum_eV": {"r²SCAN+rVV10": {"highest_filled": -4.94, "lowest_empty": -4.15}, "HSE06-D3(BJ)": {"highest_filled": -5.09, "lowest_empty": -3.94}}, "dipole_e_Å": 0.2}, {"state": "the leaving gas", "is": "a molecule of HCl", "lengths_Å": {"Cl160–H159": 1.28}, "stiff_vibrations_per_cm": [2973], "bonded_neighbours_Å": {"H159": "Cl160 1.28", "Cl160": "H159 1.28"}, "loewdin_charges_e": {"H159": 0.28, "Cl160": -0.19, "mean of all atoms": 0.05}, "homo_lumo_gap_eV": {"r²SCAN+rVV10": 7.78, "HSE06-D3(BJ)": 8.29}}]}, "structures": {"about": "Positions in Å of the reacting groups and the atoms that hold them, with the vacuum along +z. The slab is periodic in its plane, so two bonded atoms may be printed a cell apart. The minima and saddles are r²SCAN+rVV10's.", "the path's start": "Ge11 8.76 8.20 15.89; Sn12 11.43 8.10 16.00; Ge15 8.87 12.04 15.71; Ge16 11.35 12.12 15.68; Sn23 8.00 6.04 14.64; Ge27 8.27 10.07 14.45; Ge31 8.19 13.92 14.37; H159 8.30 12.07 17.13; Cl160 7.84 8.54 17.86", "the saddle": "Ge11 8.88 8.15 15.48; Sn12 11.51 8.11 15.93; Ge15 8.77 12.03 16.08; Ge16 11.28 12.14 15.72; Sn23 7.93 5.92 14.65; Ge27 8.27 10.22 14.46; Ge31 8.22 13.77 14.42; H159 7.34 12.06 17.80; Cl160 6.36 12.05 18.71", "the path's end": "Ge11 8.88 8.15 15.48; Sn12 11.51 8.12 15.93; Ge15 8.77 12.02 16.10; Ge16 11.28 12.14 15.72; Sn23 7.93 5.92 14.65; Ge27 8.27 10.22 14.47; Ge31 8.23 13.77 14.43; H159 7.14 12.94 17.37; Cl160 6.11 13.67 17.80"}, "notes_on_the_results": {"doubts": ["At the saddle none of the step's own bonds is clearly forming or breaking: each is either well beyond a bond's length or little changed by the unstable mode, in which Cl160 moves most. So it's either a very loose saddle or that of another motion on the way, such as a group's turning. Values that rest on it are this path's, and a better path may lie lower."]}, "run_times": ["relaxations with the learned potential PET-MAD and D3(BJ) (160 atoms): 44 s on 8 vCPUs (AMD EPYC).", "search for the step's paths with the learned potential PET-MAD and D3(BJ) (160 atoms): 1,170 s on 16 vCPUs (AMD EPYC).", "r²SCAN+rVV10 relaxation in our DFT code, with the learned potential PET-MAD choosing the steps, 7 runs (158 to 160 atoms): 104 to 1,067 s each on 16 vCPUs (AMD EPYC, Intel Xeon).", "r²SCAN+rVV10 single point in our DFT code, with a search for lower electronic states, 9 runs (158 to 160 atoms): 275 to 2,232 s each on 16 vCPUs (AMD EPYC, Intel Xeon).", "r²SCAN+rVV10 search for saddles and their ends in our DFT code, with the learned potential PET-MAD choosing the steps (160 atoms): 3,286 s on 16 vCPUs (AMD EPYC).", "r²SCAN+rVV10 relaxation of a molecule in our DFT code, with the learned potential PET-MAD choosing the steps (2 atoms): 14 s on 8 vCPUs (Intel Xeon).", "r²SCAN+rVV10 single point of a molecule in our DFT code, with a search for lower electronic states (2 atoms): 19 s on 8 vCPUs (Intel Xeon).", "rev-vdW-DF2 single point of a molecule in our DFT code, with a search for lower electronic states (2 atoms): 24 s on 8 vCPUs (Intel Xeon).", "RPBE single point of a molecule in our DFT code, with a search for lower electronic states (2 atoms): 12 s on 8 vCPUs (Intel Xeon).", "HSE06-D3(BJ) single point of a molecule in our DFT code, with a search for lower electronic states (2 atoms): 23 s on 8 vCPUs (Intel Xeon).", "rev-vdW-DF2 single point in our DFT code, with a search for lower electronic states (160 atoms): 616 s on 16 vCPUs (Intel Xeon).", "RPBE single point in our DFT code, with a search for lower electronic states (160 atoms): 189 s on 16 vCPUs (AMD EPYC).", "a run of our DFT code that needed more memory, 2 runs (158 to 160 atoms): 566 to 1,898 s each on 16 vCPUs (AMD EPYC, Intel Xeon).", "HSE06-D3(BJ) single point in our DFT code, with a search for lower electronic states (160 atoms): 48 s on one H100.", "rev-vdW-DF2 single points on 3 structures in our DFT code, with a search for lower electronic states (160 atoms): 465 s on 16 vCPUs (AMD EPYC).", "RPBE single points on 3 structures in our DFT code, with a search for lower electronic states (160 atoms): 1,576 s on 16 vCPUs (Intel Xeon).", "HSE06-D3(BJ) single points on 3 structures in our DFT code, with a search for lower electronic states (160 atoms): 115 s on one H100.", "r²SCAN+rVV10 force constants by finite differences in our DFT code, 4 runs (158 to 160 atoms): 1,514 to 3,493 s each on 16 vCPUs (AMD EPYC, Intel Xeon).", "r²SCAN+rVV10 force constants by finite differences in our DFT code (2 atoms): 47 s on 8 vCPUs (Intel Xeon)."]}